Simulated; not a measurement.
{"formula": "Tl3MoF7", "space_group": "Cm", "property": "refractive index and optical absorption", "method": {"name": "r²SCAN+U by independent particles, moved to HSE06's gap, without excitons, local fields, phonons or spin–orbit coupling", "program": "dft", "known_error": "We have no test on magnets, and in our tests on 54 other crystals with direct gaps over 1.2 eV, it missed the refractive index measured below the gap by 3% on average."}, "notes": ["In a magnet one shift for all transitions is crude, and those within an ion's own shell, which colour many such crystals, are missing. With Tl, spin–orbit coupling could lower the edge by anything from almost nothing to about 1.2 eV, and no value from this spectrum is corrected for that. If p, d or f levels of Tl form a band edge, spin–orbit coupling mixes them, which can brighten a weak or forbidden transition, though not one that parity forbids, and can shrink the spread between polarisations.", "Spin–orbit coupling, which is left out, may change the gap and this spectrum.", "The onsets share the error of HSE06's gap. In our one test on a magnet of a 4d or 5d metal HSE06's gap was about 2 eV wider than the measured one, and in 44 magnetic insulators of 3d metals it missed by 0.7 eV on average.", "Coordinates of k are in the reciprocal axes of the conventional cell.", "The remaining notes are on the crystal's structure and ground state.", "The gap in r²SCAN+U may be too narrow, but a U on Mo or W can also open a gap in a crystal that is really a metal.", "r²SCAN+U can choose the wrong magnetic order, or give one to a crystal that really has none."], "caution": "The crystal's structure or ground state is in some doubt; see the notes after the results.", "structure": {"cell": {"a": 8.943, "b": 8.338, "c": 6.918, "beta": 127.79}, "sites": [["Tl", "2a", 0, 0, 0], ["Tl", "4b", 0.0115, 0.2661, 0.5783], ["Mo", "2a", 0.5547, 0, 0.1303], ["F", "2a", 0.3827, 0, 0.2315], ["F", "2a", 0.7245, 0, 1.0301], ["F", "2a", 0.8006, 0, 0.4823], ["F", "4b", 0.1171, 0.2706, 0.2609], ["F", "4b", 0.3815, 0.1448, 0.8443]], "relaxed_in": "r²SCAN+U (U = 2.7 eV on Mo)", "starting_structure": "a calculated one from the Alexandria database"}, "values": {"refractive_index_at_long_wavelengths": 1.85, "electronic_permittivity": 3.43, "refractive_index_at_589_nm": 1.9, "refractive_index_at_589_nm_by_polarisation": {"at 16° from a": 1.88, "at 22° from c": 1.91, "along b": 1.92}, "birefringence_at_long_wavelengths": 0.04, "birefringence_at_589_nm": 0.049, "abbe_number": 22, "onset_of_direct_absorption_at_1_per_μm_eV": 3.46, "onset_above_band_gap_eV": 0.52, "onset_of_direct_absorption_at_10_per_μm_eV": 4.83, "direct_absorption_at_589_nm_per_μm": 0, "efficiency_of_an_ideal_solar_cell_0.5_μm_thick_by_direct_absorption_percent": 1.5}, "ground_state": {"method": "r²SCAN+U", "program": "dft", "energy_above_hull_meV_per_atom": 13, "magnetic_order": "ferromagnetic", "kind_of_order_is_decided_in_this_method": false}, "notes_on_the_results": {"notes": ["Every transition is moved up by 0.19 eV, which makes the least direct gap 3.11 eV, as in HSE06. The band gap in HSE06 is 2.94 eV, and without phonons nothing is absorbed between the two.", "The transition across r²SCAN+U's least direct gap, at the zone-boundary point k = (1, 0, −0.5), is weak: its Kane energy 2|p|²/m is 0.04 eV, as a mean over polarisations. The first transition at that point whose mean Kane energy is 1 eV or more lies 1.81 eV higher.", "Direct absorption that is under 1 per μm, but can still matter in a thick piece, begins at the least direct gap of 3.11 eV.", "Some polarisation reaches 1 per μm at 3.40 eV, and at 3.88 eV all of them do, a spread of 0.48 eV. The first polarisation lies along b and the last along b, 0° apart. In between, the strongest absorption falls back to 1.6 per μm, at 3.70 eV.", "Up to 10 eV, the mean ε₂, smoothed by 0.1 eV, has peaks of 3.9 at 6.3 eV and 4.4 at 8.0 eV.", "Sunlight (AM1.5G) offers 2.2 mA/cm² above the band gap of 2.94 eV, of which a film 500 nm thick on a mirror, with no reflection at its front, absorbs 0.6 by direct transitions. With only the radiative loss of a perfect absorber with that gap, a film's efficiency would be 1.5%.", "The remaining notes are on the crystal's structure and ground state.", "The magnetic order is undecided, since the lowest states are too close to rank with confidence.", "The gap depends on the order: in r²SCAN+U and on the same k-points, another state, with opposed spins and no net moment, has a gap that is 0.22 eV wider."]}, "run_times": {"this_property": ["HSE06 single point with band energies, 2 runs (11 atoms, 36 k-points, bands at 4 k-points, spin-polarised): 34 to 41 s each on 16 vCPUs (AMD EPYC).", "PBEsol+U single point, 2 runs (11 atoms, 16 k-points, spin-polarised): 7 to 8 s each on 4 vCPUs (AMD EPYC).", "PBEsol+U search for the lowest filling of the orbitals (11 atoms, 16 k-points, spin-polarised, light settings): 17 s on 4 vCPUs (AMD EPYC).", "r²SCAN+U single point with independent-particle optics (11 atoms, 180 k-points, 98 bands, k·p interpolation between the k-points, spin-polarised): 57 s on 16 vCPUs (AMD EPYC).", "r²SCAN+U single point with independent-particle optics (11 atoms, 180 k-points, 1 k-point for the optics, 25 empty bands, spin-polarised): 33 s on 16 vCPUs (AMD EPYC).", "Together these used 46 vCPU-minutes."]}}